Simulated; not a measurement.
{"material": "amorphous SiO₂/largely crystalline HfO₂ with an oxide layer of 50% Ge and 50% Lu", "family": "dipole layers between amorphous silica and largely crystalline hafnia", "design": {"dopant": "Ge", "codopant": "Lu", "share": 50}, "added_cations_1e14_per_cm2": {"Ge": 3.63, "Lu": 3.63}, "method": "Learned potentials made this structure. NEP89 quenched the two films, and PET-MAD relaxed them, and then, with every mass set to 25 u, melted the middle of the stack at 5000 K, held it at 3200 K for 4.5 ps, cooled it to 1400 K in 9 ps and then to 100 K, and relaxed it. r²SCAN at 500 eV (PAW, Γ point, dipole correction) then relaxed it for up to 12 steps, towards 0.12 eV/Å. Atoms tagged 0 stayed where the potentials put them, and those tagged 2 moved as one body. The undoped stacks' and crystalline oxides' values were calculated beforehand in the DFT code, with the same PAW files. A threshold shift is the vacuum step of a blank, which is the same stack with a layer of HfO₂, less this stack's.", "check_against_measurements": "This method missed its check: for six elements, differences between mean shifts were 0.32 V off, where 0.25 was allowed and predicting no change gives 0.44. That supports a large change's direction, and not its size. The other quantities are unchecked. No measured shift was compared for Ge. No measured shift was compared for Lu.", "limits": "There is no silicon channel, gate metal or fixed charge, and the layer was put at the interface by hand. The potentials have no explicit long-range electrostatics. PET-MAD's energies favour large dipoles more than r²SCAN's do, so it probably exaggerates differences between layers. The slab's free faces can set its gap. The melt's height is fixed by an assumed volume for each oxide, which the added thickness mostly repeats.", "note": "This is one small glass. Its step scatters from glass to glass by 0.6 to 1.2 V, depending on the layer, so only the mean of many is a prediction. A state's shares are as the DFT code divides it among the atoms, and another division would give other shares.", "zero_of_the_shifts": "The blank only adds HfO₂ to HfO₂, which should shift nothing, yet its vacuum step lies 0.26 ± 0.05 V from that of the stack with no layer, for an unknown cause. So the zero of these shifts is unsure by about that much, and those from the blank were mostly more negative than the measured ones. This layer's mean shift is negative from the blank and positive from the stack with no layer, so the calculation doesn't show which way it moves a threshold.", "threshold_shift_of_all_cells_V": {"mean": -0.124, "standard_error": 0.075, "cells": 124, "mean_from_the_stack_with_no_layer": 0.142}, "r2SCAN": {"vacuum_step_hafnia_less_silica_eV": -1.423, "slab_gap_eV": 4.118, "highest_filled_state_shares": {"O": 0.84, "Si": 0.0, "Hf": 0.04, "Ge": 0.0, "Lu": 0.11}, "lowest_empty_state_shares": {"O": 0.47, "Si": 0.0, "Hf": 0.5, "Ge": 0.02, "Lu": 0.01}, "threshold_shift_V": 0.072, "largest_force_left_eV_per_angstrom": 0.117, "dopants": {"Ge": {"effective_coordination_number": 4.54, "oxygen_bond_angstrom": 1.806, "share_of_its_oxygens_on_Si": 0.14, "share_of_its_oxygens_on_Hf": 0.5}, "Lu": {"effective_coordination_number": 5.14, "oxygen_bond_angstrom": 2.174, "share_of_its_oxygens_on_Si": 0.29, "share_of_its_oxygens_on_Hf": 0.57}}, "Si_O_Si_bridges": 45, "oxygens_on_one_Si": 6, "O_O_bonds": 0}, "structure_from_the_learned_potentials": {"cell_angstrom": [10.5, 10.5, 29.0], "elements": "O O O O Si O O Si O Si O Si O O O O O Si Si O O Si Si Si O Si O O O Si O O O Si Si O O O Si O Si O O Si O Si O O Si O O O O O Si O O O O O O Si O Si Si O O O Si O O Si O O Hf O O O O O Hf O Hf Hf O O O Hf Hf O Hf Hf O O Hf Hf O O O O O O O O O Hf O O Hf Hf O O O O O O O Hf O O O Hf Hf Hf O Hf Hf O O O Hf O O O Hf O O O Hf O Hf O Hf O O Ge O O O Lu O O O O Lu Ge Lu O Lu Ge O O O Ge O O", "tags": "1110101011001110101010100111111101010000011100000000000110011100111100011122121222121121222221111111221212212122121121211121112222122112211121221111111111111111111111", "positions_angstrom": [[3.49, 5.339, 11.874], [7.625, 8.12, 9.849], [9.726, 2.702, 12.074], [5.884, 2.443, 5.573], [0.504, 3.112, 11.063], [0.564, 1.267, 5.488], [7.491, 1.456, 12.444], [8.22, 1.629, 8.373], [8.924, 6.001, 9.264], [4.232, 5.064, 10.464], [4.979, 0.571, 7.338], [3.121, 4.092, 7.755], [6.62, 9.599, 11.829], [0.428, 9.012, 9.925], [1.666, 5.809, 13.775], [8.508, 2.124, 5.333], [9.65, 0.265, 11.425], [9.2, 8.319, 5.95], [1.449, 8.038, 9.076], [8.0, 7.351, 5.344], [5.715, 1.145, 9.744], [5.835, 0.018, 8.591], [7.486, 8.228, 11.494], [1.862, 1.843, 8.85], [3.276, 1.653, 5.704], [4.387, 7.734, 9.158], [8.387, 2.015, 9.922], [3.257, 4.844, 9.182], [10.248, 6.089, 11.631], [2.516, 4.659, 12.981], [9.086, 8.427, 11.962], [0.989, 6.526, 9.333], [7.012, 6.582, 7.621], [10.285, 5.756, 10.091], [3.934, 6.487, 6.242], [2.942, 8.264, 9.686], [9.583, 1.3, 7.569], [5.411, 6.386, 5.548], [4.66, 1.943, 6.522], [0.157, 7.94, 5.3], [6.974, 6.236, 6.02], [0.977, 9.013, 12.524], [3.222, 1.821, 9.818], [8.718, 1.56, 11.416], [1.915, 0.639, 7.758], [9.534, 1.0, 5.966], [1.792, 3.168, 7.887], [2.84, 7.321, 5.383], [8.152, 7.243, 8.581], [7.395, 0.229, 8.185], [2.162, 9.77, 5.497], [4.149, 7.168, 7.684], [7.429, 4.682, 5.701], [3.195, 5.057, 6.467], [1.643, 8.293, 5.88], [4.877, 1.254, 12.063], [4.965, 6.503, 10.09], [9.048, 9.944, 5.699], [7.467, 2.858, 7.615], [6.975, 7.02, 12.369], [0.82, 6.37, 16.516], [6.191, 0.447, 12.659], [4.41, 3.12, 7.612], [1.981, 0.748, 6.113], [4.645, 2.002, 10.594], [0.788, 1.84, 10.069], [5.341, 9.05, 9.029], [5.0, 3.611, 10.667], [7.337, 3.072, 6.006], [9.196, 7.953, 7.553], [1.437, 8.235, 7.477], [10.33, 9.327, 11.389], [9.056, 5.918, 14.581], [8.093, 2.743, 15.509], [2.215, 0.552, 23.272], [0.462, 6.95, 23.696], [2.319, 8.816, 17.864], [2.218, 9.798, 21.687], [5.576, 4.406, 18.239], [5.716, 9.806, 21.684], [9.214, 0.553, 23.269], [5.715, 7.278, 21.884], [9.457, 10.175, 19.512], [5.715, 0.555, 23.268], [4.109, 0.633, 19.258], [9.011, 1.243, 18.398], [5.715, 2.029, 21.878], [1.017, 7.271, 18.401], [7.466, 8.392, 22.168], [7.466, 4.51, 23.641], [5.715, 5.805, 23.272], [0.467, 3.138, 22.169], [3.966, 4.509, 23.644], [7.358, 3.157, 20.072], [3.681, 8.292, 16.266], [9.64, 5.257, 16.38], [0.74, 0.523, 19.627], [7.894, 8.567, 15.207], [5.194, 9.462, 17.159], [5.956, 4.797, 14.94], [0.465, 4.508, 23.641], [9.216, 7.274, 21.875], [6.71, 0.58, 19.528], [7.468, 6.952, 23.694], [7.65, 8.774, 19.94], [7.466, 3.142, 22.167], [2.215, 7.271, 21.881], [7.578, 5.741, 19.859], [3.964, 8.39, 22.171], [5.685, 2.183, 19.222], [7.466, 9.76, 23.642], [0.464, 9.757, 23.638], [2.717, 9.212, 14.822], [2.215, 2.021, 21.88], [0.401, 3.513, 19.973], [3.905, 8.633, 20.125], [3.963, 6.951, 23.699], [5.649, 5.602, 19.755], [9.216, 2.024, 21.88], [0.452, 8.475, 19.965], [4.041, 3.377, 20.061], [9.029, 4.249, 19.537], [3.965, 3.141, 22.169], [2.441, 10.037, 19.575], [5.781, 7.328, 18.804], [2.302, 4.874, 15.816], [2.215, 5.801, 23.273], [5.715, 4.556, 21.686], [3.965, 1.701, 23.695], [3.967, 9.759, 23.645], [6.706, 4.133, 16.533], [7.464, 1.702, 23.693], [9.213, 9.801, 21.684], [7.632, 5.998, 16.703], [5.618, 9.441, 19.335], [9.216, 4.551, 21.683], [0.465, 1.699, 23.699], [9.612, 0.733, 15.847], [2.249, 4.091, 19.386], [9.557, 8.852, 17.699], [9.215, 5.804, 23.267], [2.276, 6.033, 19.21], [0.466, 8.387, 22.167], [2.218, 4.55, 21.688], [6.033, 0.179, 14.257], [8.153, 1.567, 16.897], [1.046, 0.993, 13.917], [0.087, 4.18, 9.961], [8.694, 3.843, 17.624], [10.044, 2.343, 14.428], [5.385, 8.089, 15.073], [3.153, 3.924, 14.265], [0.368, 3.9, 15.532], [1.616, 3.567, 12.125], [6.898, 6.576, 14.429], [1.276, 9.835, 14.127], [10.434, 6.979, 13.438], [2.418, 3.779, 17.481], [7.969, 7.282, 18.442], [6.318, 9.528, 15.6], [6.434, 2.179, 17.347], [0.001, 8.845, 14.95], [3.483, 6.39, 16.343], [9.202, 9.507, 16.036], [7.517, 10.353, 16.713], [9.812, 6.016, 18.554]]}, "structure_after_r2SCAN": {"cell_angstrom": [10.5, 10.5, 29.0], "elements": "O O O O Si O O Si O Si O Si O O O O O Si Si O O Si Si Si O Si O O O Si O O O Si Si O O O Si O Si O O Si O Si O O Si O O O O O Si O O O O O O Si O Si Si O O O Si O O Si O O Hf O O O O O Hf O Hf Hf O O O Hf Hf O Hf Hf O O Hf Hf O O O O O O O O O Hf O O Hf Hf O O O O O O O Hf O O O Hf Hf Hf O Hf Hf O O O Hf O O O Hf O O O Hf O Hf O Hf O O Ge O O O Lu O O O O Lu Ge Lu O Lu Ge O O O Ge O O", "tags": "1110101011001110101010100111111101010000011100000000000110011100111100011122121222121121222221111111221212212122121121211121112222122112211121221111111111111111111111", "positions_angstrom": [[3.493, 5.329, 11.838], [7.602, 8.196, 9.771], [9.701, 2.668, 12.008], [5.884, 2.443, 5.573], [0.467, 3.088, 10.997], [0.564, 1.267, 5.488], [7.487, 1.451, 12.442], [8.22, 1.629, 8.373], [8.873, 6.008, 9.301], [4.244, 5.081, 10.43], [4.979, 0.571, 7.338], [3.121, 4.092, 7.755], [6.582, 9.662, 11.742], [0.347, 8.908, 9.852], [1.599, 5.802, 13.653], [8.508, 2.124, 5.333], [9.556, 0.225, 11.265], [9.2, 8.319, 5.95], [1.421, 7.964, 9.052], [8.0, 7.351, 5.344], [5.716, 1.17, 9.716], [5.835, 0.018, 8.591], [7.415, 8.278, 11.403], [1.862, 1.843, 8.85], [3.276, 1.653, 5.704], [4.358, 7.737, 9.158], [8.334, 2.068, 9.905], [3.246, 4.857, 9.171], [10.334, 6.119, 11.552], [2.471, 4.649, 12.891], [9.008, 8.408, 11.914], [0.96, 6.435, 9.197], [7.012, 6.582, 7.621], [10.275, 5.722, 10.033], [3.934, 6.487, 6.242], [2.894, 8.194, 9.704], [9.583, 1.3, 7.569], [5.411, 6.386, 5.548], [4.66, 1.943, 6.522], [0.157, 7.94, 5.3], [6.974, 6.236, 6.02], [0.907, 9.042, 12.408], [3.216, 1.846, 9.804], [8.672, 1.542, 11.365], [1.915, 0.639, 7.758], [9.534, 1.0, 5.966], [1.792, 3.168, 7.887], [2.84, 7.321, 5.383], [8.152, 7.243, 8.581], [7.395, 0.229, 8.185], [2.162, 9.77, 5.497], [4.149, 7.168, 7.684], [7.429, 4.682, 5.701], [3.195, 5.057, 6.467], [1.643, 8.293, 5.88], [4.854, 1.329, 12.01], [4.969, 6.514, 10.064], [9.048, 9.944, 5.699], [7.467, 2.858, 7.615], [6.826, 7.059, 12.19], [0.551, 6.439, 16.223], [6.136, 0.489, 12.59], [4.41, 3.12, 7.612], [1.981, 0.748, 6.113], [4.65, 2.049, 10.539], [0.772, 1.8, 10.043], [5.279, 9.077, 9.043], [5.032, 3.644, 10.598], [7.337, 3.072, 6.006], [9.196, 7.953, 7.553], [1.437, 8.235, 7.477], [10.243, 9.289, 11.29], [8.861, 5.928, 14.328], [7.852, 2.732, 15.271], [1.909, 0.645, 22.989], [0.156, 7.043, 23.413], [2.044, 8.862, 17.596], [1.912, 9.892, 21.405], [5.295, 4.423, 17.914], [5.41, 9.899, 21.401], [8.908, 0.646, 22.987], [5.409, 7.372, 21.602], [9.168, 10.234, 19.254], [5.409, 0.649, 22.986], [3.804, 0.72, 18.986], [8.734, 1.337, 18.194], [5.409, 2.122, 21.596], [0.702, 7.355, 18.117], [7.16, 8.486, 21.885], [7.16, 4.603, 23.358], [5.409, 5.898, 22.99], [0.161, 3.231, 21.887], [3.66, 4.602, 23.362], [7.029, 3.249, 19.789], [3.48, 8.287, 16.105], [9.388, 5.296, 16.141], [0.446, 0.572, 19.356], [7.695, 8.59, 15.001], [4.954, 9.535, 16.957], [5.774, 4.775, 14.609], [0.159, 4.601, 23.358], [8.91, 7.367, 21.592], [6.412, 0.659, 19.278], [7.162, 7.046, 23.412], [7.348, 8.826, 19.655], [7.16, 3.235, 21.884], [1.909, 7.364, 21.599], [7.275, 5.807, 19.562], [3.658, 8.484, 21.889], [5.369, 2.237, 18.929], [7.16, 9.853, 23.36], [0.158, 9.851, 23.356], [2.565, 9.228, 14.654], [1.909, 2.114, 21.597], [0.087, 3.587, 19.715], [3.606, 8.714, 19.846], [3.657, 7.044, 23.417], [5.346, 5.604, 19.442], [8.91, 2.117, 21.597], [0.172, 8.535, 19.707], [3.768, 3.519, 19.787], [8.715, 4.31, 19.259], [3.659, 3.235, 21.887], [2.15, 10.102, 19.285], [5.456, 7.353, 18.518], [2.078, 4.884, 15.66], [1.909, 5.895, 22.99], [5.409, 4.65, 21.403], [3.659, 1.794, 23.413], [3.661, 9.852, 23.362], [6.45, 4.123, 16.238], [7.158, 1.796, 23.41], [8.907, 9.895, 21.402], [7.358, 6.016, 16.419], [5.34, 9.509, 19.098], [8.91, 4.644, 21.401], [0.159, 1.792, 23.416], [9.383, 0.749, 15.671], [1.936, 4.17, 19.163], [9.331, 8.863, 17.48], [8.909, 5.897, 22.984], [1.938, 6.101, 18.934], [0.16, 8.48, 21.884], [1.912, 4.643, 21.406], [5.871, 0.206, 14.156], [7.882, 1.578, 16.682], [0.895, 1.046, 13.791], [-0.018, 4.131, 9.903], [8.408, 3.889, 17.357], [9.833, 2.352, 14.296], [5.194, 8.072, 14.932], [3.025, 3.894, 14.201], [0.148, 3.929, 15.364], [1.604, 3.573, 12.001], [6.713, 6.586, 14.226], [1.13, 9.891, 13.992], [10.372, 7.001, 13.378], [2.16, 3.762, 17.297], [7.648, 7.323, 18.138], [6.11, 9.524, 15.45], [6.163, 2.176, 17.075], [-0.165, 8.904, 14.784], [3.248, 6.394, 16.21], [8.994, 9.528, 15.824], [7.312, 10.336, 16.559], [9.514, 6.068, 18.271]]}, "run_times": ["melt and quench of 2 cells with the learned potential PET-MAD, 64 runs (166 atoms): 2,081 to 5,269 s each on 4 vCPUs (AMD EPYC, Intel Xeon).", "r²SCAN relaxation, 128 runs (166 atoms): 111 to 739 s each on 16 vCPUs (AMD EPYC, Intel Xeon).", "HSE06 single point, 4 runs (166 atoms): 415 to 2,049 s each on 16 vCPUs (AMD EPYC, Intel Xeon)."]}